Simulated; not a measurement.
{"formula": "PdPtSbO6", "space_group": "C2/c", "property": "band gap and magnetic moments under pressure", "method": {"name": "r²SCAN, from cells of slightly less and more volume with the shape and atoms relaxed, at 0 K", "program": "dft", "known_error": "In our tests of r²SCAN on nine mostly stiff crystals without moments, the gap's dE/d ln V was on average 1.0 eV from the measured one and its dE/dP 7 meV per GPa, though a soft crystal's error per GPa can be many times that, and those tests say nothing of a magnet's slopes."}, "notes": ["The slopes leave out spin–orbit coupling, which can change them.", "The remaining notes are on the crystal's structure and ground state.", "r²SCAN can choose the wrong magnetic order, or give one to a crystal that really has none."], "caution": "Some of these results are doubtful; see the notes after them.", "structure": {"cell": {"a": 5.27, "b": 8.842, "c": 8.816, "beta": 92.99}, "sites": [["Pd", "4a", 0, 0, 0], ["Pt", "4e", 0, 0.329, 0.25], ["Sb", "4e", 0, 0.6632, 0.25], ["O", "8f", 0.1411, 0.4968, 0.1304], ["O", "8f", 0.1678, 0.1778, 0.6292], ["O", "8f", 0.1697, 0.1716, 0.1255]], "relaxed_in": "r²SCAN", "starting_structure": "a calculated one from the Alexandria database"}, "values": {"gap_slope_with_pressure_meV_per_GPa": 6.8, "gap_slope_with_log_volume_eV": -1.06, "least_direct_gap_slope_with_log_volume_eV": -0.89, "log_moment_slope_with_log_volume": 0.97, "hydrostatic_bulk_modulus_GPa": 156}, "ground_state": {"method": "r²SCAN", "program": "dft", "energy_above_hull_meV_per_atom": 62, "band_gap_eV": 0.08, "band_gap_with_spin_orbit_eV": 0.09, "magnetic_order": "antiferromagnetic"}, "notes_on_the_results": {"notes": ["With 1% less and more volume (steps of 0.01 in ln V), and the shape and atoms relaxed, in the same magnetic order, the pressure changes by +1.61 and −1.51 GPa, which is a bulk modulus of 156 GPa. Each 1% of volume changes a by 0.21%, b by 0.14% and c by 0.67%, and the angles too.", "The r²SCAN gap changes by +10 meV when squeezed and by −11 meV when stretched, so dE/d ln V is −1.06 eV and dE/dP is 6.8 meV per GPa.", "The least direct gap changes by +9 meV when squeezed and by −9 meV when stretched, so its dE/d ln V is −0.89 eV and its dE/dP is 5.7 meV per GPa.", "The integral of the spin density's size, which is 0.11 μB per atom, changes by −0.95% when squeezed and by +0.98% when stretched, so d ln m/d ln V is 0.97.", "Its elastic constants didn't settle whether the structure is mechanically stable, and these results are for it with its symmetry kept.", "A slope of under 1 eV in the volume is within the method's error, so even its sign is unsure.", "The remaining notes are on the crystal's structure and ground state.", "The crystal's relaxation began in space group P-31c with 18 atoms in the primitive cell, and didn't keep that symmetry.", "The ground state's band edges weren't searched for again with spin–orbit coupling, so its gap with that may be too wide.", "Without a U, the gap in r²SCAN of a compound with moments on an open d shell can be several times too narrow."]}, "run_times": {"this_property": ["r²SCAN relaxation in a fixed cell, 9 runs (36 atoms, 224 k-points, spin-polarised): from 2.1 min (2 steps) to 9.2 min (6 steps) on 16 vCPUs (Intel Xeon), summing to 46 min.", "r²SCAN single point with band energies, 3 runs (36 atoms, 224 k-points, bands at 202 k-points, spin-polarised): 4.0 to 6.5 min each on 16 vCPUs (Intel Xeon), summing to 16 min.", "Together these used 16 vCPU-hours."]}}